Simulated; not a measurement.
{"material": "amorphous Si₀.₆Zr₀.₄O₂ on Si", "family": "amorphous insulators on silicon, germanium and other cubic channels", "design": {"channel": "Si", "host": "Si", "guest": "Zr", "share": 0.4, "nitrogen": 0}, "what": "one cell of amorphous Si₀.₆Zr₀.₄O₂", "formula": "Zr14O70Si21", "method": "Quenched from the melt with the learned potential PET-MAD, which also gave the vibrations, and relaxed with its cell in r²SCAN (our DFT code). The gap with vibrations is from one snapshot, so its difference from the gap at rest is noisy. A gap is at Γ. It passes over one filled level for every 20 anions, and up to as many empty ones that are spread over fewer than ten atoms. The optical permittivity is from r²SCAN in VASP.", "check_against_measurements": {"summary": "This method failed its check, against internal photoemission from one group on 12 channels and photoemission from seven groups on silicon. Between channels, a change in the insulator's conduction edge over the channel's valence edge was 0.68 eV off (root mean square), where 0.5 was allowed and predicting no change gives 0.70. A change of insulator was 0.69 eV off for electrons, against 0.64, and 0.87 for holes, against 0.92. Without silica, both were about twice as far off as predicting no change. Against internal photoemission, the conduction edges of insulators other than silica lay 0.5 eV too low on silicon, on average, and 0.5 eV too high on germanium. Barriers for holes were 0.7 eV too high on average, and Al₂O₃'s and HfO₂'s on silicon 0.9 to 2.3 eV too high. Nine of the alloy channels weren't compared, SiGe among them. The channel's gap, which the barrier for electrons subtracts, is unchecked, as are the density, the permittivity and the bonds.", "properties": {}}, "caveats": ["By our own rule, a cell is partly crystallised if its cations' strongest Bragg peak is over half a perfect crystal's. Glassy ones have 0.15 to 0.4 of it, and some lie between.", "The hybrid's gaps of these glasses can miss those of real films by about 2 eV either way. Silica's is 9.9 eV against a measured 8.9 (Afanas'ev and Stesmans, 2000)."], "quench_ps": 13.8, "partly_crystallised": false, "density_g_cm3": 3.252, "optical_permittivity_zz": 2.812, "gap_ev": {"r2scan": 5.138, "hse06": 6.282, "dielectric_dependent_pbe0": 8.115, "dielectric_dependent_pbe0_with_vibrations": 7.611}, "cations": {"Si": {"anions_around": 4.0, "median_bond_angstrom": 1.623}, "Zr": {"anions_around": 5.714, "median_bond_angstrom": 2.065}}, "largest_force_left_ev_angstrom": 0.049, "structure_from_learned_potential": {"lattice_angstrom": [[11.495, 0.0, 0.0], [0.0, 11.495, 0.0], [0.0, 0.0, 11.495]], "sites_fractional": [["O", 0.9072, 0.1988, 0.9564], ["O", 0.0198, 0.6078, 0.8382], ["O", 0.5497, 0.2245, 0.3964], ["O", 0.0145, 0.1348, 0.1356], ["O", 0.9077, 0.4022, 0.8699], ["O", 0.6242, 0.6248, 0.6503], ["Si", 0.4129, 0.2424, 0.4085], ["Si", 0.0644, 0.5346, 0.4918], ["Zr", 0.7706, 0.7127, 0.2626], ["Si", 0.1991, 0.8078, 0.0917], ["Si", 0.3496, 0.7257, 0.6423], ["Si", 0.5537, 0.5002, 0.2983], ["Si", 0.6819, 0.178, 0.4015], ["O", 0.2216, 0.6995, 0.6866], ["O", 0.4458, 0.02, 0.9763], ["O", 0.2401, 0.9695, 0.812], ["Si", 0.1045, 0.1731, 0.2353], ["O", 0.488, 0.9681, 0.2167], ["O", 0.4328, 0.338, 0.9581], ["Zr", 0.2643, 0.3452, 0.9115], ["O", 0.6494, 0.8276, 0.312], ["O", 0.5919, 0.8491, 0.6489], ["Zr", 0.8139, 0.4529, 0.3867], ["Si", 0.205, 0.5516, 0.053], ["O", 0.2517, 0.6754, 0.0977], ["O", 0.9932, 0.9154, 0.5422], ["O", 0.1693, 0.4638, 0.5573], ["O", 0.3863, 0.632, 0.5381], ["O", 0.8948, 0.567, 0.2365], ["O", 0.0268, 0.8851, 0.7671], ["Zr", 0.746, 0.3814, 0.7331], ["Si", 0.8528, 0.3245, 0.9783], ["O", 0.7851, 0.4391, 0.5727], ["Zr", 0.811, 0.6261, 0.6088], ["O", 0.5422, 0.4041, 0.1936], ["O", 0.9043, 0.8102, 0.3138], ["O", 0.3569, 0.314, 0.2992], ["O", 0.5799, 0.3914, 0.7207], ["Si", 0.9017, 0.5479, 0.8746], ["O", 0.7705, 0.2144, 0.7333], ["O", 0.186, 0.1628, 0.5921], ["O", 0.7137, 0.3415, 0.9568], ["O", 0.1156, 0.6556, 0.4307], ["Zr", 0.1466, 0.5511, 0.7361], ["O", 0.5488, 0.4632, 0.4351], ["O", 0.8017, 0.6315, 0.4395], ["O", 0.8343, 0.9994, 0.6901], ["Si", 0.1163, 0.9263, 0.8661], ["O", 0.3448, 0.462, 0.7052], ["O", 0.5173, 0.9526, 0.4477], ["Si", 0.0347, 0.1528, 0.9985], ["O", 0.932, 0.1687, 0.5782], ["O", 0.6862, 0.5448, 0.2772], ["Zr", 0.3182, 0.6404, 0.3708], ["O", 0.1468, 0.3742, 0.7721], ["O", 0.2289, 0.5029, 0.3125], ["O", 0.2922, 0.8012, 0.3375], ["O", 0.5655, 0.5845, 0.9977], ["O", 0.8506, 0.7793, 0.6656], ["O", 0.3216, 0.2233, 0.7879], ["Si", 0.2527, 0.3873, 0.2402], ["O", 0.7166, 0.7337, 0.0933], ["O", 0.8958, 0.3797, 0.1015], ["O", 0.6784, 0.0614, 0.3174], ["O", 0.1545, 0.9621, 0.4034], ["O", 0.6385, 0.7497, 0.8604], ["Si", 0.6137, 0.7181, 0.9996], ["Zr", 0.0633, 0.8147, 0.3637], ["Si", 0.5811, 0.7336, 0.7323], ["Zr", 0.0635, 0.0846, 0.5063], ["O", 0.278, 0.4378, 0.1052], ["O", 0.1459, 0.2385, 0.9782], ["Si", 0.8113, 0.1262, 0.6329], ["Zr", 0.3789, 0.0644, 0.8166], ["O", 0.1391, 0.3092, 0.2243], ["Si", 0.9351, 0.5167, 0.115], ["O", 0.4581, 0.6023, 0.2802], ["Si", 0.591, 0.9512, 0.3241], ["O", 0.9839, 0.4507, 0.4156], ["O", 0.2275, 0.5274, 0.916], ["O", 0.7123, 0.1273, 0.5305], ["Si", 0.4916, 0.9274, 0.5858], ["O", 0.1467, 0.8263, 0.9622], ["O", 0.0722, 0.5326, 0.0912], ["Si", 0.9267, 0.8951, 0.6666], ["O", 0.7641, 0.2855, 0.3632], ["O", 0.5112, 0.8089, 0.0406], ["O", 0.4688, 0.0361, 0.6729], ["O", 0.4414, 0.7098, 0.749], ["O", 0.3916, 0.3194, 0.5282], ["O", 0.2199, 0.0944, 0.2148], ["Zr", 0.5636, 0.4163, 0.0252], ["O", 0.3689, 0.8537, 0.5857], ["O", 0.0558, 0.0323, 0.9333], ["O", 0.3104, 0.8962, 0.1157], ["Zr", 0.3022, 0.9829, 0.3131], ["Zr", 0.2462, 0.3146, 0.6376], ["Si", 0.4466, 0.9249, 0.0802], ["O", 0.1078, 0.8278, 0.1937], ["O", 0.3529, 0.116, 0.4121], ["O", 0.0401, 0.1609, 0.3573], ["O", 0.869, 0.5806, 0.0065], ["O", 0.7962, 0.5584, 0.7832], ["O", 0.9957, 0.5782, 0.6105], ["Zr", 0.4861, 0.4755, 0.6042]]}, "structure_after_r2scan": {"lattice_angstrom": [[11.79, -0.072, -0.122], [-0.072, 11.518, 0.152], [-0.122, 0.152, 11.236]], "sites_fractional": [["O", 0.9165, 0.202, 0.9535], ["O", 0.0125, 0.6146, 0.8366], ["O", 0.5482, 0.2285, 0.416], ["O", 0.0311, 0.1224, 0.1251], ["O", 0.9111, 0.4063, 0.8705], ["O", 0.6264, 0.6297, 0.6447], ["Si", 0.4135, 0.2426, 0.4181], ["Si", 0.0593, 0.5378, 0.4893], ["Zr", 0.7683, 0.7191, 0.2633], ["Si", 0.1985, 0.8099, 0.0954], ["Si", 0.3498, 0.7215, 0.6413], ["Si", 0.5513, 0.5018, 0.2994], ["Si", 0.6756, 0.1822, 0.4015], ["O", 0.2257, 0.6969, 0.6889], ["O", 0.4464, 0.0169, 0.9691], ["O", 0.2437, 0.9609, 0.8061], ["Si", 0.1146, 0.1596, 0.2321], ["O", 0.4873, 0.964, 0.2104], ["O", 0.4365, 0.3443, 0.9621], ["Zr", 0.2718, 0.3549, 0.91], ["O", 0.6556, 0.8369, 0.3147], ["O", 0.588, 0.8525, 0.6464], ["Zr", 0.8132, 0.4548, 0.3868], ["Si", 0.1963, 0.5511, 0.0576], ["O", 0.2416, 0.6742, 0.1062], ["O", 0.9816, 0.912, 0.5346], ["O", 0.1652, 0.473, 0.5595], ["O", 0.3804, 0.6277, 0.5371], ["O", 0.8853, 0.5645, 0.2375], ["O", 0.031, 0.887, 0.7599], ["Zr", 0.7448, 0.3797, 0.7368], ["Si", 0.8593, 0.3231, 0.9795], ["O", 0.7821, 0.4435, 0.5725], ["Zr", 0.8071, 0.6293, 0.6092], ["O", 0.5506, 0.4036, 0.1962], ["O", 0.9038, 0.8161, 0.2979], ["O", 0.3628, 0.3127, 0.3], ["O", 0.5825, 0.3928, 0.7249], ["Si", 0.8997, 0.5507, 0.8748], ["O", 0.778, 0.2161, 0.7272], ["O", 0.1846, 0.1663, 0.5911], ["O", 0.7224, 0.3383, 0.9548], ["O", 0.1076, 0.657, 0.4207], ["Zr", 0.1361, 0.5555, 0.7376], ["O", 0.535, 0.4661, 0.4391], ["O", 0.812, 0.6383, 0.4377], ["O", 0.8383, 0.9987, 0.6925], ["Si", 0.1195, 0.9302, 0.8605], ["O", 0.3458, 0.4509, 0.7191], ["O", 0.5102, 0.953, 0.4409], ["Si", 0.0453, 0.1589, 0.9875], ["O", 0.9384, 0.1638, 0.5755], ["O", 0.6798, 0.5526, 0.2901], ["Zr", 0.3229, 0.6361, 0.3614], ["O", 0.1446, 0.3795, 0.772], ["O", 0.2295, 0.4939, 0.3192], ["O", 0.3143, 0.7994, 0.338], ["O", 0.5689, 0.5811, 0.9972], ["O", 0.8485, 0.7786, 0.6734], ["O", 0.3141, 0.223, 0.7921], ["Si", 0.2544, 0.3816, 0.2446], ["O", 0.7127, 0.7355, 0.0922], ["O", 0.899, 0.3766, 0.1065], ["O", 0.6633, 0.0728, 0.3105], ["O", 0.1648, 0.9506, 0.4214], ["O", 0.6378, 0.7505, 0.8583], ["Si", 0.6099, 0.7173, 0.9984], ["Zr", 0.0539, 0.818, 0.3681], ["Si", 0.5812, 0.7329, 0.7277], ["Zr", 0.0667, 0.078, 0.509], ["O", 0.2723, 0.438, 0.1068], ["O", 0.1498, 0.2515, 0.9773], ["Si", 0.8188, 0.1259, 0.6301], ["Zr", 0.3747, 0.065, 0.81], ["O", 0.1471, 0.2967, 0.2318], ["Si", 0.9336, 0.5148, 0.1195], ["O", 0.4557, 0.599, 0.2685], ["Si", 0.5878, 0.9545, 0.319], ["O", 0.9801, 0.4487, 0.4179], ["O", 0.218, 0.5341, 0.9173], ["O", 0.7202, 0.1227, 0.5263], ["Si", 0.4879, 0.929, 0.5835], ["O", 0.1368, 0.833, 0.9669], ["O", 0.0681, 0.5313, 0.0997], ["Si", 0.924, 0.8939, 0.666], ["O", 0.7539, 0.2918, 0.3598], ["O", 0.5075, 0.8032, 0.0375], ["O", 0.4655, 0.0383, 0.6667], ["O", 0.4463, 0.7001, 0.7454], ["O", 0.3856, 0.3216, 0.535], ["O", 0.2282, 0.084, 0.2202], ["Zr", 0.5725, 0.4129, 0.0244], ["O", 0.3699, 0.8517, 0.5853], ["O", 0.0689, 0.0482, 0.9091], ["O", 0.3121, 0.8912, 0.1065], ["Zr", 0.3079, 0.9773, 0.3304], ["Zr", 0.2384, 0.3195, 0.6375], ["Si", 0.4445, 0.9187, 0.0753], ["O", 0.1189, 0.8339, 0.2048], ["O", 0.3546, 0.1164, 0.4247], ["O", 0.0419, 0.1381, 0.3496], ["O", 0.8682, 0.5808, 0.0084], ["O", 0.7916, 0.5567, 0.7851], ["O", 0.9924, 0.5819, 0.6081], ["Zr", 0.4792, 0.4731, 0.6103]]}, "run_times": ["r²SCAN and HSE06 on the channel's crystal in our DFT code (8 atoms): 26 s on 16 vCPUs (Intel Xeon).", "melt, quench and vibrations of the glass with PET-MAD, 6 runs (105 atoms): 914 to 1,838 s each on 4 vCPUs (AMD EPYC, Intel Xeon).", "r²SCAN relaxation of the glass in our DFT code, 6 runs (105 atoms): 167 to 313 s each on 16 vCPUs (AMD EPYC).", "levels of the glass in our DFT code, once with HSE06 and twice with dielectric-dependent PBE0, 6 runs (105 atoms): 193 to 270 s each on 16 vCPUs (AMD EPYC).", "melt and quench of the insulator on the channel with PET-MAD, 10 runs (224 atoms): 1,053 to 1,274 s each on 16 vCPUs (AMD EPYC).", "r²SCAN relaxation of the stack in our DFT code, 10 runs (224 atoms): 107 to 397 s each on 16 vCPUs (AMD EPYC, Intel Xeon)."]}